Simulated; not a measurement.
{"formula": "C9H8MnO6", "space_group": "P2_1", "property": "relaxed structure and formation energy", "method": {"name": "r²SCAN+rVV10", "program": "dft", "known_error": "On molecular and organic crystals with hydrogen in our tests, none with a Hubbard U, it put 14 formation energies 0.1 eV per atom below their measured enthalpies, and made volumes 5% too small, on average. Its competing phases and elements may have used one too. Put on one zero, their energies agreed within 0.13 meV per atom in nine of ten, but about one magnetic run in fifty ended in another state."}, "notes": ["The hull is built from a list of measured and predicted phases of these elements, in the same method. Most of those were relaxed by a learned potential and then loosely by DFT, which in a few left the potential's cell as it was.", "In our tests the cohesive energies of 22 transition metals missed by 0.4 eV per atom on average, and a compound carries its elements' errors in proportion.", "The formation energy leaves out zero-point energy, which matters with so much hydrogen.", "An organic compound can lie far above the hull and still keep, since its bonds change only over high barriers.", "The groups are judged by their atoms' distances, and leave out bonds to metals.", "A label such as H1 counts that element's sites, in the structure's order.", "The formation energy is relative to antiferromagnetic δ-Mn (lower in r²SCAN+rVV10 than its usual form), H₂ molecules, graphite and O₂ molecules.", "Our list of phases has no other structure of this formula, so none was compared.", "Its gap is called direct or indirect in the zone of the magnetic cell, which is twice as large as the crystal's primitive cell and folds its bands.", "Without a U, the gap in r²SCAN+rVV10 of a compound with moments on an open d shell can be several times too narrow.", "r²SCAN+rVV10 can choose the wrong magnetic order, or give one to a crystal that really has none."], "structure": {"cell": {"a": 5.068, "b": 9.323, "c": 9.577, "beta": 87.67}, "sites": [["Mn", "2a", 0.2191, 0.0066, 0.4474], ["H", "2a", 0.0286, 0.7923, 0.6107], ["H", "2a", 0.1215, 0.6836, 0.033], ["H", "2a", 0.2197, 0.3625, 0.4519], ["H", "2a", 0.1715, 0.6187, 0.2742], ["H", "2a", 0.1629, 0.2213, 0.1626], ["H", "2a", 0.4061, 0.7127, 0.1648], ["H", "2a", 0.4367, 0.0571, 0.0643], ["H", "2a", 0.4879, 0.9081, 0.8493], ["C", "2a", 0.0219, 0.2692, 0.9603], ["C", "2a", 0.0423, 0.3576, 0.8428], ["C", "2a", 0.1856, 0.2894, 0.0713], ["C", "2a", 0.239, 0.4644, 0.8343], ["C", "2a", 0.2863, 0.5657, 0.7151], ["C", "2a", 0.289, 0.7169, 0.2632], ["C", "2a", 0.3819, 0.3935, 0.0647], ["C", "2a", 0.4089, 0.4771, 0.9455], ["C", "2a", 0.4852, 0.7247, 0.3778], ["O", "2a", 0.046, 0.385, 0.4151], ["O", "2a", 0.095, 0.6051, 0.6415], ["O", "2a", 0.1204, 0.8403, 0.2668], ["O", "2a", 0.3633, 0.1188, 0.6165], ["O", "2a", 0.5167, 0.6127, 0.6943], ["O", "2a", 0.5077, 0.3344, 0.5453]], "relaxed_in": "r²SCAN+rVV10", "before_relaxation": {"source": "a measured one from the Crystallography Open Database", "space_group": "P2_1", "cell": {"a": 5.204, "b": 9.634, "c": 9.777, "beta": 91.74}, "sites": [["Mn", "2a", 0.2444, 0, 0.4398], ["H", "2a", 0.0556, 0.8055, 0.5909], ["H", "2a", 0.0877, 0.7094, 0.027], ["H", "2a", 0.1506, 0.3616, 0.4581], ["H", "2a", 0.1682, 0.6366, 0.2707], ["H", "2a", 0.1916, 0.2487, 0.1562], ["H", "2a", 0.3646, 0.709, 0.175], ["H", "2a", 0.4573, 0.0446, 0.056], ["H", "2a", 0.4879, 0.9156, 0.8575], ["C", "2a", 0.0351, 0.2791, 0.9678], ["C", "2a", 0.0456, 0.3603, 0.8497], ["C", "2a", 0.2053, 0.3013, 0.077], ["C", "2a", 0.2368, 0.4632, 0.8401], ["C", "2a", 0.2703, 0.5586, 0.7191], ["C", "2a", 0.2787, 0.7169, 0.2613], ["C", "2a", 0.3966, 0.4013, 0.0694], ["C", "2a", 0.4118, 0.4794, 0.9505], ["C", "2a", 0.4781, 0.7192, 0.3784], ["O", "2a", 0.0089, 0.3815, 0.426], ["O", "2a", 0.0741, 0.5993, 0.6495], ["O", "2a", 0.1252, 0.8413, 0.261], ["O", "2a", 0.3909, 0.1111, 0.6104], ["O", "2a", 0.4936, 0.5997, 0.6962], ["O", "2a", 0.4951, 0.3268, 0.5488]]}}, "values": {"formation_energy_eV_per_atom": -0.627, "energy_above_hull_meV_per_atom": 181, "cohesive_energy_eV_per_atom": 5.15, "band_gap_eV": 2.33, "gap_is_direct": true, "least_direct_gap_eV": 2.33, "density_g_per_cm3": 1.96, "volume_Å3_per_atom": 9.42, "magnetic_order": "antiferromagnetic", "kind_of_order_is_decided_in_this_method": true, "net_moment_μB_per_formula_unit": 0.0, "covalent_groups_of_non_metals_per_formula_unit": {"H2O": 1, "C9H6O5": 1}, "dimensions_of_bonding": 2, "is_polar": true, "nearest_neighbours_Å": {"H–O": 0.98, "H–C": 1.08, "C–O": 1.25, "C–C": 1.38, "Mn–O": 2.05}, "neighbours": {"Mn": "6 O at 2.05 to 2.39 Å [MnO₆ octahedron, uneven bonds, angles 72 to 114°]", "H1 and H3": "1 O at 0.98 Å, facing 1 O at 1.76 to 1.80 Å (O–H···O 166 to 170°)", "H2, H4, H5, H6, H7 and H8": "1 C at 1.08 to 1.10 Å", "C1, C3, C7 and C8": "1 H at 1.08 Å and 2 C at 1.38 to 1.40 Å (C–C–C 119 to 122°)", "C2": "1 O at 1.37 Å and 2 C at 1.40 and 1.41 Å", "C4": "3 C (1 at 1.40, 1 at 1.41 and 1 at 1.49 Å)", "C5 and C9": "2 O at 1.25 to 1.28 Å (122 to 126° apart) and 1 C at 1.49 to 1.51 Å", "C6": "2 H at 1.09 and 1.10 Å (109° apart), 1 O at 1.43 Å and 1 C at 1.51 Å (O–C–C 111°)", "O1": "2 H at 0.98 Å (105° apart) and 1 Mn at 2.16 Å", "O2, O4, O5 and O6": "1 C at 1.25 to 1.28 Å and 1 Mn at 2.05 to 2.12 Å (C–O–Mn 120 to 136°)", "O3": "2 C at 1.37 and 1.43 Å (117° apart) and 1 Mn at 2.39 Å"}, "lowest_mixture_of_other_formulas": [{"formula": "H2O", "space_group": "R-3", "share_of_atoms": 0.458, "formation_energy_eV_per_atom": -1.067, "structure_is_from": "the Materials Project"}, {"formula": "C", "share_of_atoms": 0.361}, {"formula": "MnO(OH)", "space_group": "P2_1/c", "share_of_atoms": 0.111, "formation_energy_eV_per_atom": -1.754, "structure_is_from": "the Materials Project"}, {"formula": "MnCO3", "space_group": "R-3c", "share_of_atoms": 0.069, "formation_energy_eV_per_atom": -1.782, "structure_is_from": "the Materials Project"}], "energy_above_that_mixture_meV_per_atom": 181}, "measured": ["Measured at an unlisted temperature: a = 5.204 Å, b = 9.634 Å, c = 9.777 Å and β = 91.74° (Chen et al., Crystal Growth & Design, 2012; COD 4505481). The relaxed volume is 7.7% smaller. In the measured cell, the relaxed fractional coordinates put every atom but H within 0.23 Å of its measured place, and every H within 0.37 Å. A measured place of H is often rough, above all where it was found with X-rays, which hardly see H and put it too near the atom that it is bonded to.", "Measured: volume 10.21 Å³/atom (293 K, diffraction)."], "notes_on_the_results": {"notes": ["DFT reaches this structure both by itself and after a learned potential has taken the relaxation's first steps. No distortion of lower symmetry was looked for, except any that an order of spins or orbitals brings, so the crystal may be unstable against one.", "Its volume ends 8% smaller than in the measured structure from which it began. The calculation leaves out thermal and zero-point expansion.", "The strongest bonds, judged by their lengths, form layers, and the shortest contact between those is H–H at 2.25 Å. Between atoms other than H it is C–O at 3.21 Å."]}, "run_times": {"relaxation_and_ground_state": ["The learned potential PET-OMat, first guess at the structure, which DFT may not use (48 atoms): 27 s on 4 vCPUs (Intel Xeon).", "r²SCAN+rVV10 single point, 17 runs (spin-polarised): from 11 s (48 atoms, 24 k-points, light settings) to 31 s (96 atoms, 12 k-points, light settings) on 16 vCPUs (AMD EPYC), summing to 5.6 min.", "r²SCAN+rVV10 relaxation, 6 runs (spin-polarised): from 24 s (48 atoms, 24 k-points, 2 steps) to 90 s (96 atoms, 40 k-points, 5 steps) on 16 vCPUs (AMD EPYC), summing to 5.2 min.", "r²SCAN+rVV10 single point with band energies, 2 runs (96 atoms, 40 k-points, spin-polarised): 90 s (bands at 20 k-points) and 3.5 min (bands at 57 k-points) on 16 vCPUs (AMD EPYC).", "Together these used 4.2 vCPU-hours."]}}